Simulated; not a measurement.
{"formula": "Mg5GaSn", "space_group": "P4/mmm", "property": "Mössbauer parameters", "of": {"nucleus": "119Sn"}, "method": {"name": "r²SCAN", "program": "dft", "known_error": "In our tests its isomer shifts missed 27 measured ones by 0.12 mm/s on average, and its splittings were typically a quarter off, and too large for tin(II)."}, "notes": ["The parameters are for atoms at rest. Velocities are for the γ ray of 23.87 keV. The splitting has the sign of eQVzz, for the excited level's tabulated quadrupole moment Q of −132 mb (Stone, IAEA, INDC(NDS)-0833, 2021).", "The isomer shift is against CaSnO₃ or SnO₂, from the density at the nucleus by a straight line that is fitted to the measured shifts of 27 sites. How well it ranks similar crystals hasn't been tested.", "Spin–orbit coupling is left out, which can move the gradients at and beside Sn. In our tests it moved some heavy elements' by next to nothing, and Bi's in Bi₂Se₃ by over half."], "structure": {"cell": {"a": 4.644, "c": 7.151}, "sites": [["Mg", "1a", 0, 0, 0], ["Mg", "4i", 0, 0.5, 0.2882], ["Ga", "1b", 0, 0, 0.5], ["Sn", "1c", 0.5, 0.5, 0]], "relaxed_in": "r²SCAN", "starting_structure": "a calculated one from the Alexandria database"}, "values": {"sites": {"Sn": {"isomer_shift_mm_per_s": 1.91, "quadrupole_splitting_mm_per_s": 0.23, "Vzz_1e21_V_per_m2": -2.73, "asymmetry": 0, "Vzz_axis": "along c"}}}, "ground_state": {"method": "r²SCAN", "program": "dft", "energy_above_hull_meV_per_atom": 47, "magnetic_order": "none"}, "notes_on_the_results": {"notes": ["By Löwdin's projections, Sn's valence shell holds 1.76 s and 4.36 p electrons, of which the p orbital along the axis of Vzz holds 1.48 electrons, and the two across it 1.44 each on average. These counts move charge from anions to cations, so they compare only between sites with like neighbours, and to about 0.03 electron. In our tests an imbalance of under 0.2 electron followed the gradient poorly. In a few test crystals an s electron was worth about +3.6 mm/s of shift, and a p electron −0.4."]}, "run_times": {"this_property": ["r²SCAN single point with electric field gradients (7 atoms, 2,592 k-points): 8 s on 16 vCPUs (AMD EPYC).", "r²SCAN single point with electric field gradients (7 atoms, 1,210 k-points): 16 s on 4 vCPUs (AMD EPYC).", "r²SCAN single point (7 atoms, 576 k-points): 12 s on 4 vCPUs (AMD EPYC).", "Together these used 4.0 vCPU-minutes."]}}